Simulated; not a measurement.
{"formula": "Ce5Si3", "space_group": "P6_3/mcm", "property": "electric field gradients and quadrupole couplings", "method": {"name": "r²SCAN", "program": "dft", "known_error": "In our tests on 74 crystals, none a known magnet or with a U, 83 quadrupole couplings lay typically 10% from the measured ones, but small ones can be far off, and in four salts with nearly degenerate d orbitals Fe's Mössbauer splittings were mostly 1.6 to 3 times too large."}, "notes": ["The gradients are for atoms at rest. Vzz is the tensor's principal value of largest size. A site's number counts its element's sites in the structure's order.", "Spin–orbit coupling is left out, which can move the gradients at and beside Ce. In our tests it moved some heavy elements' by next to nothing, and Bi's in Bi₂Se₃ by over half.", "The gradients are those of the magnetic state, whose order, uneven filling of the orbitals or slight distortion can give a site a gradient or an asymmetry that the structure's symmetry forbids. Where it makes a site's atoms differ, the largest is given.", "The remaining notes are on the crystal's structure and ground state.", "A real form can lie above another if it is made at high pressure or temperature. DFT can also misrank two forms, as r²SCAN puts rutile above anatase, and hcp Co above bcc.", "r²SCAN leaves the 4f electron of trivalent Ce at the Fermi level, which can make an insulator a metal. A partly filled 4f shell has several states in r²SCAN, and a calculation can end in one that is up to 0.1 eV per atom above the lowest.", "r²SCAN can give a metal moments that are too large, or that the real one lacks, and can choose the wrong order."], "caution": "Some of these results are doubtful; see the notes after them.", "structure": {"cell": {"a": 8.953, "c": 6.308}, "sites": [["Ce", "4d", "1/3", "2/3", 0], ["Ce", "6g", 0.2761, 0, 0.25], ["Si", "6g", 0.6258, 0, 0.25]], "relaxed_in": "r²SCAN", "starting_structure": "a calculated one from the Materials Project"}, "values": {"sites": {"Ce1": {"Vzz_1e21_V_per_m2": null}, "Ce2": {"Vzz_1e21_V_per_m2": null}, "Si": {"Vzz_1e21_V_per_m2": 1.07, "asymmetry": 0.53, "Vzz_axis": "along c"}}}, "ground_state": {"method": "r²SCAN", "program": "dft", "energy_above_hull_meV_per_atom": 30, "magnetic_order": "ferromagnetic"}, "notes_on_the_results": {"notes": ["In 10²¹ V/m², Vzz comes out as +10.5 (asymmetry 0.00) at Ce1 and +8.43 (asymmetry 0.73) at Ce2. That isn't given as a value, since the f shell may be partly filled, and this calculation can't be relied on for which of its orbitals are filled.", "At Si, a coarser mesh of k-points changes the gradient by 19%.", "By Löwdin's projections, Si's p orbital along the axis of Vzz holds 1.02 electrons, and the two across it 1.03 each on average. These counts move charge from anions to cations, so they compare only between sites with like neighbours, and to about 0.03 electron. In our tests an imbalance of under 0.2 electron followed the gradient poorly.", "The remaining notes are on the crystal's structure and ground state.", "The crystal lies 30 meV per atom above another structure of this formula, one from the Materials Project in space group I4/mcm."]}, "run_times": {"this_property": ["r²SCAN single point with electric field gradients, 2 runs (16 atoms, spin-polarised): 2.5 min (288 k-points) and 3.8 min (490 k-points) on 16 vCPUs (AMD EPYC).", "r²SCAN single point (16 atoms, 288 k-points, spin-polarised): 2.7 min on 16 vCPUs (AMD EPYC).", "Together these used 2.4 vCPU-hours."]}}